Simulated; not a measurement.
{"formula": "NH4VP2O7", "space_group": "P2_1/c", "property": "band gap and magnetic moments under pressure", "method": {"name": "r²SCAN+U (U = 1 eV on V), from cells of slightly less and more volume with the shape and atoms relaxed, at 0 K", "program": "dft", "known_error": "In our tests of r²SCAN on nine mostly stiff crystals without moments, the gap's dE/d ln V was on average 1.0 eV from the measured one and its dE/dP 7 meV per GPa, though a soft crystal's error per GPa can be many times that, and those tests say nothing of a magnet's slopes."}, "notes": ["The remaining notes are on the crystal's structure and ground state.", "In our tests on oxides, the gap in r²SCAN with a U missed measured ones by 0.5 eV on average, and was about as often too wide as too narrow.", "r²SCAN+U can choose the wrong magnetic order, or give one to a crystal that really has none."], "caution": "The crystal's structure or ground state is in some doubt; see the notes after the results.", "values": {"gap_slope_with_pressure_meV_per_GPa": null, "gap_slope_with_log_volume_eV": null, "least_direct_gap_slope_with_log_volume_eV": null, "log_moment_slope_with_log_volume": null, "hydrostatic_bulk_modulus_GPa": null}, "structure": {"cell": {"a": 7.472, "b": 10.155, "c": 8.264, "beta": 106.15}, "sites": [["N", "4e", 0.1861, 0.176, 0.0553], ["H", "4e", 0.1131, 0.2595, 0.0119], ["H", "4e", 0.201, 0.1235, 0.9545], ["H", "4e", 0.1101, 0.1194, 0.1164], ["H", "4e", 0.3162, 0.3029, 0.6362], ["V", "4e", 0.2384, 0.6036, 0.2585], ["P", "4e", 0.1337, 0.5977, 0.8293], ["P", "4e", 0.4391, 0.6319, 0.6875], ["O", "4e", 0.0021, 0.5016, 0.2751], ["O", "4e", 0.0887, 0.7361, 0.7575], ["O", "4e", 0.146, 0.5927, 0.0138], ["O", "4e", 0.3207, 0.6078, 0.5095], ["O", "4e", 0.3349, 0.5578, 0.8093], ["O", "4e", 0.3689, 0.0695, 0.7716], ["O", "4e", 0.4561, 0.7235, 0.2391]], "relaxed_in": "r²SCAN+U (U = 1 eV on V)", "starting_structure": "a calculated one from the Materials Project"}, "ground_state": {"method": "r²SCAN+U", "program": "dft", "energy_above_hull_meV_per_atom": 0, "band_gap_eV": 1.54, "magnetic_order": "ferromagnetic", "kind_of_order_is_decided_in_this_method": false}, "notes_on_the_results": {"notes": ["Under pressure the structure rearranges, with atoms moving by up to 0.15 Å, so the numbers that follow may be far off, and don't count as results. With 2% less and more volume (steps of 0.02 in ln V), and the shape and atoms relaxed, in the same magnetic order, the pressure changes by +1.18 and −1.08 GPa, which is a bulk modulus of 56.5 GPa. Each 1% of volume changes a by 0.48%, b by 0.30% and c by 0.32%, and the angles too. The r²SCAN+U gap changes by −1 meV when squeezed and by −1 meV when stretched, so dE/d ln V is 0.01 eV and dE/dP is −0.1 meV per GPa. The gap stays direct, so the least direct gap has nearly the same slope. The integral of the spin density's size, which is 0.14 μB per atom, changes by −0.07% when squeezed and by +0.06% when stretched, so d ln m/d ln V is 0.03. The net moment doesn't change.", "The remaining notes are on the crystal's structure and ground state.", "The magnetic order is undecided, since the lowest states are too close to rank with confidence.", "The gap depends on the order: in r²SCAN+U and on the same k-points, another state, with opposed spins and no net moment, has a gap that is 0.07 eV wider."]}, "run_times": {"this_property": ["r²SCAN+U relaxation in a fixed cell, 9 runs (60 atoms, 72 k-points, spin-polarised): from 90 s (1 step) to 9.9 min (9 steps) on 16 vCPUs, summing to 51 min.", "r²SCAN+U single point with band energies, 3 runs (60 atoms, 72 k-points, spin-polarised): from 41 s (bands at 42 k-points) to 58 s (bands at 59 k-points) on 16 vCPUs (AMD EPYC), summing to 2.4 min.", "Together these used 14 vCPU-hours."]}}